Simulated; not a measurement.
{"formula": "Sc3Nb3Ru10B4", "space_group": "Amm2", "property": "relaxed structure and formation energy", "method": {"name": "r²SCAN", "program": "dft", "known_error": "On alloys and other crystals with few anions or none in our tests, it missed measured formation enthalpies by 0.05 eV per atom and volumes by 1.5% on average. Its competing phases and elements may have used any of our builds. Put on one zero, their energies agreed within 0.13 meV per atom in nine of ten, but about one magnetic run in fifty ended in another state."}, "notes": ["A learned potential took the relaxation's first steps, and DFT finished it. No distortion of lower symmetry was looked for, except any that an order of spins or orbitals brings, so the crystal may be unstable against one.", "The hull is built from a list of measured and predicted phases of these elements, in the same method. Most of those were relaxed by a learned potential and then loosely by DFT, which in a few left the potential's cell as it was.", "In our tests the cohesive energies of 22 transition metals missed by 0.4 eV per atom on average, and a compound carries its elements' errors in proportion.", "The states at the Fermi level are averaged over about 0.1 eV.", "A label such as Sc1 counts that element's sites, in the structure's order.", "Our list of phases has no other structure of this formula, so none was compared.", "The relaxed crystal is itself among the listed phases, one from the Materials Project."], "values": {"formation_energy_eV_per_atom": -0.597, "energy_above_hull_meV_per_atom": 4, "cohesive_energy_eV_per_atom": 6.55, "band_gap_eV": 0.0, "states_at_fermi_level_per_eV_per_atom": 0.61, "unenhanced_sommerfeld_coefficient_mJ_per_K2_per_mol_of_atoms": 1.44, "density_g_per_cm3": 9.02, "volume_Å3_per_atom": 13.51, "magnetic_order": "none", "dimensions_of_bonding": 3, "is_polar": true, "nearest_neighbours_Å": {"Ru–B": 2.19, "Nb–Ru": 2.62, "Sc–B": 2.7}, "neighbours": {"Sc1": "3 B (1 at 2.72 and 2 at 2.86 Å), 10 Ru (2 at 2.84, 4 at 2.87 and 4 at 2.96 Å), 2 Sc at 3.06 Å and 2 Nb at 3.43 Å", "Sc2": "3 B (1 at 2.70, 1 at 2.81 and 1 at 2.82 Å), 10 Ru at 2.77 to 3.04 Å, 2 Sc at 3.06 Å and 2 Nb at 3.47 and 3.48 Å", "Nb1": "10 Ru (2 at 2.72, 4 at 2.79 and 4 at 2.90 Å), 3 B (1 at 2.73 and 2 at 2.82 Å) and 4 Nb (2 at 3.06 and 2 at 3.51 Å)", "Nb2": "8 Ru (2 at 2.62, 2 at 2.63 and 4 at 2.65 Å), 3 Nb (2 at 3.06 and 1 at 3.51 Å) and 3 Sc (1 at 3.43, 1 at 3.47 and 1 at 3.48 Å)", "Ru1": "4 B (2 at 2.20 and 2 at 2.23 Å), 6 Ru (2 at 2.76, 2 at 2.77 and 2 at 3.06 Å) and 4 Sc at 2.77 Å", "Ru2": "4 B at 2.23 Å, 6 Ru (2 at 2.69, 2 at 2.76 and 2 at 3.06 Å), 2 Nb at 2.72 Å and 2 Sc at 2.84 Å", "Ru3 and Ru5": "2 B at 2.20 to 2.21 Å (87 to 88° apart), 4 Nb at 2.65 to 2.90 Å, 6 Ru at 2.69 to 3.11 Å and 2 Sc at 2.92 to 3.04 Å", "Ru4 and Ru6": "2 B at 2.19 to 2.21 Å (88° apart), 2 Nb at 2.62 to 2.63 Å, 6 Ru at 2.76 to 3.11 Å and 4 Sc at 2.86 to 2.96 Å", "B1": "6 Ru (4 at 2.21 and 2 at 2.23 Å) and 3 Sc (1 at 2.72 and 2 at 2.81 Å)", "B2 and B3": "6 Ru at 2.19 to 2.23 Å, 1 Nb at 2.73 to 2.82 Å and 2 Sc at 2.70 to 2.86 Å"}, "lowest_mixture_of_other_formulas": [{"formula": "ScNb2Ru5B2", "space_group": "Cmmm", "share_of_atoms": 0.625, "formation_energy_eV_per_atom": -0.586, "structure_is_from": "the Materials Project"}, {"formula": "Sc2Ru5B4", "space_group": "Pbam", "share_of_atoms": 0.206, "formation_energy_eV_per_atom": -0.683, "structure_is_from": "the Materials Project"}, {"formula": "Sc2NbRu3", "space_group": "Cmmm", "share_of_atoms": 0.15, "formation_energy_eV_per_atom": -0.63, "structure_is_by_analogy": true}, {"formula": "Ru", "share_of_atoms": 0.019}], "energy_above_that_mixture_meV_per_atom": 4}, "structure": {"cell": {"a": 3.057, "b": 13.283, "c": 13.306}, "sites": [["Sc", "2a", 0, 0, 0], ["Sc", "4d", 0, 0.1743, 0.3244], ["Nb", "2a", 0, 0, 0.6507], ["Nb", "4d", 0, 0.2476, 0.0734], ["Ru", "2b", 0.5, 0, 0.3272], ["Ru", "2b", 0.5, 0, 0.8197], ["Ru", "4e", 0.5, 0.1028, 0.5082], ["Ru", "4e", 0.5, 0.1056, 0.1485], ["Ru", "4e", 0.5, 0.1734, 0.7157], ["Ru", "4e", 0.5, 0.1767, 0.9288], ["B", "2a", 0, 0, 0.2047], ["B", "2a", 0, 0, 0.4458], ["B", "4d", 0, 0.1226, 0.8237]], "relaxed_in": "r²SCAN", "before_relaxation": {"source": "a calculated one from the Materials Project", "space_group": "Amm2", "cell": {"a": 3.066, "b": 13.438, "c": 13.444}, "sites": [["Sc", "2a", 0, 0, 0], ["Sc", "4d", 0, 0.175, 0.3239], ["Nb", "2a", 0, 0, 0.6493], ["Nb", "4d", 0, 0.2486, 0.0733], ["Ru", "2b", 0.5, 0, 0.3257], ["Ru", "2b", 0.5, 0, 0.821], ["Ru", "4e", 0.5, 0.1029, 0.5061], ["Ru", "4e", 0.5, 0.1058, 0.1487], ["Ru", "4e", 0.5, 0.1725, 0.7159], ["Ru", "4e", 0.5, 0.1766, 0.929], ["B", "2a", 0, 0, 0.2031], ["B", "2a", 0, 0, 0.4442], ["B", "4d", 0, 0.1217, 0.8244]]}}, "notes_on_the_results": {"notes": ["The formation energy is relative to hcp Sc (ferromagnetic in r²SCAN, unlike the real metal; the moments lower that metal by about 40 meV per Sc atom), bcc Nb, hcp Ru and α-rhombohedral B.", "No lower state came from starting with parallel or opposed spins."]}, "run_times": {"relaxation_and_ground_state": ["The learned potential PET-MAD, first guess at the structure, which DFT may not use (20 atoms): 15 s on 4 vCPUs (AMD EPYC).", "r²SCAN single point, 4 runs (20 atoms): from 27 s (128 k-points, light settings) to 35 s (162 k-points, light settings) on 4 vCPUs (AMD EPYC), summing to 2.2 min.", "r²SCAN single point, 13 runs: from 12 s (20 atoms, 112 k-points, spin-polarised, light settings) to 38 s (40 atoms, 81 k-points, spin-polarised, light settings) on 16 vCPUs (AMD EPYC), summing to 4.3 min.", "r²SCAN relaxation (20 atoms, 128 k-points, 5 steps): 22 s on 16 vCPUs (AMD EPYC).", "r²SCAN single point with band energies (20 atoms, 162 k-points, bands at 139 k-points): 37 s on 16 vCPUs (AMD EPYC).", "Together these used 94 vCPU-minutes."]}}